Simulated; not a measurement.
{"material": "amorphous SiO₂/largely crystalline HfO₂ with an oxide layer of 50% B and 50% La", "family": "dipole layers between amorphous silica and largely crystalline hafnia", "design": {"dopant": "B", "codopant": "La", "share": 50}, "added_cations_1e14_per_cm2": {"B": 3.63, "La": 3.63}, "method": "Learned potentials made this structure. NEP89 quenched the two films, and PET-MAD relaxed them, and then, with every mass set to 25 u, melted the middle of the stack at 5000 K, held it at 3200 K for 4.5 ps, cooled it to 1400 K in 9 ps and then to 100 K, and relaxed it. r²SCAN at 500 eV (PAW, Γ point, dipole correction) then relaxed it for up to 12 steps, towards 0.12 eV/Å. Atoms tagged 0 stayed where the potentials put them, and those tagged 2 moved as one body. The undoped stacks' and crystalline oxides' values were calculated beforehand in the DFT code, with the same PAW files. A threshold shift is the vacuum step of a blank, which is the same stack with a layer of HfO₂, less this stack's.", "check_against_measurements": "This method missed its check: for six elements, differences between mean shifts were 0.32 V off, where 0.25 was allowed and predicting no change gives 0.44. That supports a large change's direction, and not its size. The other quantities are unchecked.", "limits": "There is no silicon channel, gate metal or fixed charge, and the layer was put at the interface by hand. The potentials have no explicit long-range electrostatics. PET-MAD's energies favour large dipoles more than r²SCAN's do, so it probably exaggerates differences between layers. The slab's free faces can set its gap. The melt's height is fixed by an assumed volume for each oxide, which the added thickness mostly repeats.", "note": "This is one small glass. Its step scatters from glass to glass by 0.6 to 1.2 V, depending on the layer, so only the mean of many is a prediction. A state's shares are as the DFT code divides it among the atoms, and another division would give other shares.", "zero_of_the_shifts": "The blank only adds HfO₂ to HfO₂, which should shift nothing, yet its vacuum step lies 0.26 ± 0.05 V from that of the stack with no layer, for an unknown cause. So the zero of these shifts is unsure by about that much, and those from the blank were mostly more negative than the measured ones.", "threshold_shift_of_all_cells_V": {"mean": -0.439, "standard_error": 0.071, "cells": 127, "mean_from_the_stack_with_no_layer": -0.179}, "r2SCAN": {"vacuum_step_hafnia_less_silica_eV": -1.341, "slab_gap_eV": 3.778, "highest_filled_state_shares": {"O": 0.94, "Si": 0.04, "Hf": 0.0, "La": 0.01, "B": 0.0}, "lowest_empty_state_shares": {"O": 0.39, "Si": 0.0, "Hf": 0.61, "La": 0.0, "B": 0.0}, "threshold_shift_V": -0.204, "largest_force_left_eV_per_angstrom": 0.256, "dopants": {"B": {"effective_coordination_number": 3.19, "oxygen_bond_angstrom": 1.393, "share_of_its_oxygens_on_Si": 0.15, "share_of_its_oxygens_on_Hf": 0.77}, "La": {"effective_coordination_number": 6.56, "oxygen_bond_angstrom": 2.498, "share_of_its_oxygens_on_Si": 0.52, "share_of_its_oxygens_on_Hf": 0.48}}, "Si_O_Si_bridges": 43, "oxygens_on_one_Si": 10, "O_O_bonds": 0}, "structure_from_the_learned_potentials": {"cell_angstrom": [10.5, 10.5, 29.0], "elements": "O Si Si Si O O O Si O O O O O O O Si O O Si Si O O Si O O Si O O Si O Si O Si O Si O O O Si O O O O O Si Si O O O Si O O O O Si O O Si O O O O O Si O Si O Si Si Si O O O O O Hf O Hf O O Hf Hf Hf Hf Hf O O O Hf O O O O Hf O Hf O O O O O O O O O O O O O Hf O Hf Hf O Hf Hf O O O O Hf Hf O O O Hf O O Hf O Hf Hf Hf O O O Hf O O O O Hf O O O O La B O O O O O La B O La O B La O O B O", "tags": "11101010011010101100010010001110100001111110111101101010100001010011101011112111111121212122222122121222122212212221111121112221112222112212212111111111111111111111", "positions_angstrom": [[9.571, 6.74, 13.395], [6.053, 9.761, 10.179], [2.382, 8.298, 11.43], [6.634, 8.382, 7.44], [5.869, 1.495, 12.909], [3.826, 2.789, 8.755], [6.961, 0.533, 10.599], [9.465, 2.589, 8.207], [0.504, 2.255, 7.744], [10.455, 2.742, 17.703], [1.594, 8.163, 9.992], [0.215, 10.23, 7.701], [6.095, 8.812, 11.482], [9.564, 5.928, 6.02], [4.513, 10.278, 9.799], [0.152, 10.073, 6.066], [10.291, 3.788, 11.883], [6.224, 2.925, 10.544], [8.408, 1.641, 5.771], [4.251, 2.934, 7.215], [5.741, 6.997, 7.442], [2.75, 9.908, 11.633], [5.97, 5.375, 7.362], [7.142, 5.053, 6.299], [6.75, 5.461, 11.331], [5.689, 0.572, 6.033], [8.088, 7.968, 6.896], [10.138, 7.206, 8.331], [9.574, 2.424, 11.437], [1.92, 5.135, 12.738], [5.963, 4.488, 10.31], [8.391, 1.663, 7.405], [3.43, 3.285, 10.241], [6.766, 9.087, 8.882], [2.854, 0.858, 6.078], [1.548, 0.157, 5.406], [4.211, 0.313, 5.363], [1.676, 0.779, 9.849], [0.197, 7.302, 9.866], [8.106, 2.432, 12.153], [4.354, 4.573, 10.567], [9.752, 9.363, 13.429], [1.911, 3.733, 10.408], [4.683, 4.481, 6.916], [10.165, 8.012, 12.609], [5.884, 8.632, 13.094], [5.896, 6.99, 13.349], [9.406, 2.318, 9.815], [3.076, 2.492, 6.153], [6.713, 1.792, 11.573], [0.489, 5.834, 10.458], [6.43, 4.784, 8.798], [9.726, 8.002, 11.025], [9.149, 4.119, 7.811], [6.458, 5.532, 12.932], [2.651, 0.53, 7.689], [3.565, 7.306, 11.707], [9.586, 7.378, 6.797], [9.504, 0.503, 5.372], [8.792, 3.213, 5.372], [6.974, 1.133, 5.182], [3.594, 1.887, 11.144], [6.045, 9.573, 6.527], [3.17, 0.446, 10.457], [5.433, 1.809, 7.069], [8.686, 4.574, 6.317], [10.299, 1.135, 12.098], [10.297, 0.457, 13.588], [1.09, 4.692, 11.455], [1.196, 0.878, 8.322], [10.175, 9.617, 16.438], [10.424, 8.464, 5.9], [6.533, 7.889, 18.057], [4.878, 8.267, 20.183], [9.07, 0.963, 14.564], [8.27, 6.809, 18.225], [10.097, 1.292, 22.003], [1.198, 6.525, 18.295], [3.322, 10.222, 15.779], [1.3, 10.222, 19.269], [3.042, 3.531, 19.667], [10.275, 3.639, 19.53], [10.119, 9.344, 19.786], [6.691, 9.224, 19.645], [6.597, 5.071, 23.391], [4.868, 2.695, 20.21], [4.848, 9.023, 23.756], [3.515, 9.724, 17.967], [4.848, 7.655, 22.285], [4.324, 8.093, 16.364], [3.093, 3.821, 21.805], [6.597, 6.539, 21.997], [10.1, 3.82, 21.808], [10.096, 5.07, 23.394], [3.095, 1.292, 22.0], [8.308, 9.757, 15.451], [4.844, 3.774, 23.756], [1.35, 9.02, 23.757], [8.275, 7.698, 20.083], [10.096, 6.54, 22.001], [4.673, 2.456, 15.396], [1.349, 3.773, 23.768], [1.346, 0.963, 23.818], [8.347, 0.966, 23.817], [1.464, 4.911, 19.574], [8.343, 6.218, 23.815], [6.604, 3.819, 21.808], [4.848, 0.964, 23.81], [1.29, 2.473, 20.2], [4.847, 2.405, 22.284], [6.604, 9.068, 21.802], [3.606, 3.691, 16.542], [1.346, 7.655, 22.283], [1.346, 6.216, 23.815], [8.348, 7.657, 22.283], [0.444, 4.082, 16.299], [5.429, 4.438, 13.451], [7.134, 0.474, 16.507], [6.581, 2.442, 17.726], [1.281, 7.762, 20.163], [10.097, 10.317, 23.388], [2.978, 8.858, 19.656], [8.351, 3.043, 20.016], [10.081, 7.977, 18.297], [3.099, 6.54, 22.001], [6.599, 10.32, 23.387], [10.099, 9.069, 21.801], [8.452, 10.287, 19.619], [6.503, 3.579, 19.381], [9.82, 5.314, 18.175], [1.346, 2.408, 22.292], [8.349, 2.409, 22.29], [3.096, 10.316, 23.387], [8.352, 3.774, 23.767], [9.788, 4.86, 14.904], [8.736, 7.772, 16.371], [3.096, 5.069, 23.392], [6.6, 1.291, 21.998], [3.132, 7.132, 18.527], [4.849, 6.217, 23.818], [8.35, 9.023, 23.758], [4.895, 6.557, 17.64], [3.096, 9.068, 21.8], [1.228, 0.571, 14.26], [4.337, 4.636, 18.488], [6.042, 0.294, 18.636], [1.525, 0.73, 17.018], [6.579, 1.05, 17.651], [7.078, 9.202, 14.019], [1.888, 2.959, 15.583], [7.822, 5.168, 13.768], [4.461, 9.125, 13.602], [1.3, 8.002, 12.656], [6.743, 2.801, 14.697], [10.161, 8.202, 16.718], [0.748, 7.37, 16.423], [3.57, 0.774, 13.807], [2.986, 2.431, 18.0], [9.11, 5.615, 14.018], [3.407, 6.514, 13.84], [4.617, 5.44, 16.021], [1.975, 5.125, 16.936], [3.794, 9.304, 16.671], [6.858, 5.347, 18.453]]}, "structure_after_r2SCAN": {"cell_angstrom": [10.5, 10.5, 29.0], "elements": "O Si Si Si O O O Si O O O O O O O Si O O Si Si O O Si O O Si O O Si O Si O Si O Si O O O Si O O O O O Si Si O O O Si O O O O Si O O Si O O O O O Si O Si O Si Si Si O O O O O Hf O Hf O O Hf Hf Hf Hf Hf O O O Hf O O O O Hf O Hf O O O O O O O O O O O O O Hf O Hf Hf O Hf Hf O O O O Hf Hf O O O Hf O O Hf O Hf Hf Hf O O O Hf O O O O Hf O O O O La B O O O O O La B O La O B La O O B O", "tags": "11101010011010101100010010001110100001111110111101101010100001010011101011112111111121212122222122121222122212212221111121112221112222112212212111111111111111111111", "positions_angstrom": [[9.483, 6.725, 13.225], [6.034, 9.732, 10.161], [2.324, 8.315, 11.383], [6.634, 8.382, 7.44], [5.894, 1.36, 12.838], [3.826, 2.789, 8.755], [6.997, 0.45, 10.607], [9.465, 2.589, 8.207], [0.504, 2.255, 7.744], [10.551, 2.751, 17.056], [1.563, 8.18, 9.938], [0.215, 10.23, 7.701], [5.991, 8.672, 11.363], [9.564, 5.928, 6.02], [4.524, 10.311, 9.76], [0.152, 10.073, 6.066], [10.291, 3.746, 11.892], [6.231, 2.858, 10.467], [8.408, 1.641, 5.771], [4.251, 2.934, 7.215], [5.741, 6.997, 7.442], [2.749, 9.907, 11.572], [5.97, 5.375, 7.362], [7.142, 5.053, 6.299], [6.787, 5.382, 11.36], [5.689, 0.572, 6.033], [8.088, 7.968, 6.896], [10.138, 7.206, 8.331], [9.551, 2.417, 11.4], [1.746, 5.148, 12.925], [5.999, 4.442, 10.31], [8.391, 1.663, 7.405], [3.445, 3.304, 10.248], [6.766, 9.087, 8.882], [2.854, 0.858, 6.078], [1.548, 0.157, 5.406], [4.211, 0.313, 5.363], [1.672, 0.815, 9.844], [0.181, 7.301, 9.852], [8.083, 2.443, 12.112], [4.398, 4.564, 10.566], [9.633, 9.355, 13.347], [1.952, 3.796, 10.511], [4.683, 4.481, 6.916], [10.065, 8.023, 12.504], [5.756, 8.46, 12.962], [5.618, 6.831, 13.259], [9.384, 2.326, 9.796], [3.076, 2.492, 6.153], [6.713, 1.742, 11.52], [0.482, 5.868, 10.535], [6.43, 4.784, 8.798], [9.66, 8.041, 10.924], [9.149, 4.119, 7.811], [6.346, 5.42, 12.94], [2.651, 0.53, 7.689], [3.412, 7.255, 11.74], [9.586, 7.378, 6.797], [9.504, 0.503, 5.372], [8.792, 3.213, 5.372], [6.974, 1.133, 5.182], [3.597, 1.887, 11.129], [6.045, 9.573, 6.527], [3.175, 0.459, 10.417], [5.433, 1.809, 7.069], [8.686, 4.574, 6.317], [10.233, 1.073, 11.986], [10.19, 0.441, 13.487], [1.071, 4.72, 11.543], [1.196, 0.878, 8.322], [10.092, 9.541, 16.204], [10.424, 8.464, 5.9], [6.523, 7.836, 17.603], [4.837, 7.968, 19.712], [8.922, 0.939, 14.405], [8.231, 6.682, 17.806], [10.034, 1.111, 21.558], [1.112, 6.312, 17.836], [3.124, 10.023, 15.488], [1.258, 10.006, 18.927], [2.993, 3.349, 19.23], [10.227, 3.47, 18.997], [10.047, 9.147, 19.356], [6.627, 9.092, 19.216], [6.534, 4.89, 22.946], [4.822, 2.521, 19.785], [4.785, 8.842, 23.311], [3.536, 9.602, 17.673], [4.785, 7.474, 21.841], [4.238, 7.964, 16.047], [3.03, 3.64, 21.361], [6.534, 6.358, 21.552], [10.037, 3.639, 21.364], [10.033, 4.888, 22.949], [3.032, 1.11, 21.555], [8.225, 9.603, 15.214], [4.781, 3.593, 23.311], [1.286, 8.839, 23.312], [8.237, 7.566, 19.661], [10.033, 6.358, 21.556], [4.887, 2.214, 15.306], [1.286, 3.592, 23.323], [1.283, 0.781, 23.373], [8.284, 0.785, 23.372], [1.449, 4.705, 19.064], [8.28, 6.037, 23.37], [6.541, 3.637, 21.363], [4.785, 0.783, 23.365], [1.224, 2.289, 19.726], [4.784, 2.224, 21.84], [6.541, 8.887, 21.358], [3.768, 3.57, 16.149], [1.283, 7.473, 21.838], [1.283, 6.035, 23.37], [8.284, 7.476, 21.838], [0.703, 3.79, 15.469], [5.544, 4.126, 13.357], [7.039, 0.319, 16.245], [6.604, 2.333, 17.421], [1.196, 7.542, 19.737], [10.034, 10.136, 22.944], [2.905, 8.631, 19.256], [8.323, 2.881, 19.584], [10.063, 7.789, 17.867], [3.036, 6.359, 21.556], [6.536, 10.139, 22.942], [10.036, 8.888, 21.357], [8.403, 10.11, 19.1], [6.448, 3.489, 19.052], [9.693, 5.233, 18.012], [1.283, 2.226, 21.847], [8.286, 2.228, 21.845], [3.033, 10.135, 22.942], [8.289, 3.593, 23.322], [9.757, 4.806, 14.657], [8.762, 7.618, 15.956], [3.033, 4.888, 22.947], [6.538, 1.11, 21.553], [3.026, 6.944, 18.102], [4.786, 6.035, 23.373], [8.287, 8.842, 23.314], [4.883, 6.45, 17.381], [3.033, 8.887, 21.356], [1.076, 0.653, 14.213], [4.333, 4.509, 18.158], [5.937, 0.224, 18.357], [1.467, 0.581, 16.776], [6.51, 0.945, 17.364], [7.026, 8.941, 13.83], [2.328, 2.842, 14.9], [7.689, 5.307, 13.874], [4.411, 9.108, 13.49], [1.193, 8.105, 12.592], [6.964, 2.654, 14.585], [10.161, 8.108, 16.348], [0.811, 7.37, 15.993], [3.612, 0.86, 13.696], [2.948, 2.336, 17.534], [9.014, 5.652, 13.918], [3.113, 6.843, 14.03], [4.622, 5.399, 15.736], [1.902, 4.982, 16.375], [3.709, 9.17, 16.369], [6.776, 5.276, 18.111]]}, "run_times": ["melt and quench of 2 cells with the learned potential PET-MAD, 64 runs (164 atoms): 2,577 to 6,967 s each on 4 vCPUs (AMD EPYC, Intel Xeon).", "r²SCAN relaxation, 128 runs (164 atoms): 108 to 1,309 s each on 16 vCPUs (AMD EPYC, Intel Xeon).", "HSE06 single point, 4 runs (164 atoms): 462 to 639 s each on 16 vCPUs (AMD EPYC)."]}